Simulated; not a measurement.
{"formula": "C24H38Cu4I6N4O4", "space_group": "P-1", "property": "Bader charges", "method": {"name": "r²SCAN+rVV10, with Bader's analysis of the density", "program": "our DFT code", "known_error": "In our tests on over 100 crystals, our DFT code's and VASP's mean charges of an element differed by 0.01 e in the median, and by about 0.3 e at most, in perchlorates, where our DFT code's match a calculation with all the electrons."}, "notes": ["Sites are numbered by element in the order of the structure's list, and are given only where an element's atoms differ by 0.05 e or more.", "A Bader charge is not an oxidation state: in a salt it's usually smaller, and in an alloy it also counts how the atoms share the space.", "Our own script averages the atoms' charges, and gives any maximum of the density on a bond between two like atoms of a non-metal or metalloid to those atoms.", "The values leave out spin–orbit coupling.", "The remaining notes are on the crystal's structure and ground state.", "r²SCAN binds monovalent Cu in halides too weakly against divalent Cu and the metal, by 0.3 to 0.5 eV for each Cu atom in our tests against measurement. So it makes the real CuCl, CuBr and CuI unstable, and halides with less Cu too stable.", "r²SCAN+rVV10 puts Cu's and Ag's filled d levels too high, so such a compound's gap is typically 0.6 to 1.1 eV too narrow, and can close."], "structure": {"cell": {"a": 8.395, "b": 8.788, "c": 12.828, "alpha": 106.84, "beta": 91.91, "gamma": 96.63}, "sites": [["N", "2i", 0.053, 0.1937, 0.2414], ["N", "2i", 0.4223, 0.8301, 0.242], ["H", "2i", -0.0083, 1.0091, 0.703], ["H", "2i", 0.0183, 0.7787, 0.1313], ["H", "2i", 0.0179, 0.5454, 0.189], ["H", "2i", 0.0365, 0.4249, 0.3476], ["H", "2i", 0.047, 0.1478, 0.1575], ["H", "2i", 0.0946, 0.848, 0.6373], ["H", "2i", 0.1299, 0.6594, 0.7495], ["H", "2i", 0.1305, 0.4797, 0.9903], ["H", "2i", 0.1771, 0.2766, 0.8303], ["H", "2i", 0.2051, 0.4752, 0.2035], ["H", "2i", 0.2234, 0.2265, 0.3719], ["H", "2i", 0.266, 0.8983, 0.8152], ["H", "2i", 0.2628, 0.0796, 0.0665], ["H", "2i", 0.2753, 0.3697, 0.0284], ["H", "2i", 0.2848, 0.0604, 0.7583], ["H", "2i", 0.2921, 0.3063, 0.2668], ["H", "2i", 0.3493, 0.9956, 0.377], ["H", "2i", 0.382, 0.83, 0.9805], ["H", "2i", 0.482, 0.6765, 0.0977], ["Cu", "2i", 0.4066, 0.4687, 0.5729], ["Cu", "2i", 0.4763, 0.2875, 0.6715], ["C", "2i", 0.0007, 0.3568, 0.2629], ["C", "2i", 0.0589, 0.9166, 0.7163], ["C", "2i", 0.0756, 0.4379, 0.1839], ["C", "2i", 0.111, 0.2363, 0.892], ["C", "2i", 0.149, 0.3627, 0.0002], ["C", "2i", 0.2025, 0.9902, 0.7965], ["C", "2i", 0.224, 0.2038, 0.2839], ["C", "2i", 0.2942, 0.055, 0.2291], ["C", "2i", 0.3054, 0.0095, 0.1164], ["C", "2i", 0.3542, 0.9625, 0.2888], ["C", "2i", 0.372, 0.8714, 0.0679], ["C", "2i", 0.4286, 0.7852, 0.1328], ["O", "2i", 0.0468, 0.3247, 0.0782], ["O", "2i", 0.158, 0.0875, 0.898], ["I", "2i", 0.1831, 0.2172, 0.5762], ["I", "2i", 0.3266, 0.6763, 0.4859], ["I", "2i", 0.4335, 0.5751, 0.8034]], "relaxed_in": "r²SCAN+rVV10", "starting_structure": "a measured one from the Crystallography Open Database"}, "values": {"mean_charges_e": {"N": -1.19, "H": 0.09, "Cu": 0.4, "C": 0.3, "O": -1.13, "I": -0.51}, "charges_of_unlike_sites_e": {"N1": -1.06, "N2": -1.32, "H1": 0.07, "H2": 0.02, "H3": 0.04, "H4": 0.09, "H5": 0.46, "H6": 0.09, "H7": 0.09, "H8": 0.03, "H9": 0.06, "H10": 0.05, "H11": 0.11, "H12": 0.05, "H13": 0.11, "H14": 0.04, "H15": 0.06, "H16": 0.1, "H17": 0.11, "H18": 0.09, "H19": 0.09, "Cu1": 0.34, "Cu2": 0.46, "C1": 0.25, "C2": 0.25, "C3": 0.49, "C4": 0.48, "C5": 0.48, "C6": 0.5, "C7": 0.23, "C8": -0.01, "C9": -0.06, "C10": 0.52, "C11": -0.02, "C12": 0.5, "I1": -0.54, "I2": -0.44, "I3": -0.56}, "mean_basin_volumes_Å3": {"N": 10.9, "H": 6.0, "Cu": 15.3, "C": 9.0, "O": 14.4, "I": 47.6}}, "ground_state": {"method": "r²SCAN+rVV10", "program": "our DFT code", "energy_above_hull_meV_per_atom": 188, "magnetic_order": "none"}, "run_times": {"this_property": ["Our DFT code, r²SCAN+rVV10 single point with Bader charges (80 atoms, 60 k-points): 84 s on 16 vCPUs (AMD EPYC)."]}}